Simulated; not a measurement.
{"formula": "Ti6PdZn", "space_group": "Pm-3", "property": "orbital make-up of the electronic states", "method": {"name": "r²SCAN, with Löwdin's projections of the states", "program": "our DFT code", "known_error": "In our tests on 61 crystals, our DFT code and VASP agreed within 0.05 eV on a centre and 1 point on a share nine times in ten, but another choice of orbitals often changes a share by 10 to 60% of itself, and typically moves a centre by 0.1 eV, or by 0.3 for an early metal's d and 0.7 for a metal's p."}, "notes": ["Our DFT code projects the states on free atoms' orbitals, made orthogonal by Löwdin's method, and our own script averages over energy, so counts and shares are approximate.", "A shell's centre is the mean energy of the middle 80% of its filled states, over all its element's atoms, and its marks are the means around their 10% and 90% points. Its count includes its share of the bonds, so a formally empty shell has one too.", "In our tests against measurement (in arXiv:1505.05245 and arXiv:2007.11150), r²SCAN put the d states of Zn and Cd 1.6 to 3.2 eV too high.", "Energies are from the Fermi level, and states are counted down to −12 eV, or −17 for Ti 3d and Zn 3d. A shell may have gaps between its marks, so its centre is a mean and needn't be a level. Weight in a distant band can pull a mark far out, and the centre too.", "Densities of states are of both spins, and are converged to about 5%, except beside narrow peaks and in dips. Those at the Fermi level are averaged over about 0.1 eV, so beside a steep edge they take in its tail.", "The rest of the states lies in shells that aren't named, such as most elements' outer s, or in no orbital, as between the atoms. Most metals' empty p shells aren't projected on, so their neighbours' counts and shares take in part of that weight."], "caution": "The crystal's structure or ground state is in some doubt; see the notes after the results.", "values": {"filled_shells": {"Ti 3d": {"electrons_per_atom": 3.0, "centre_eV": -1.23, "lower_mark_eV": -3.5, "upper_mark_eV": -0.3}, "Pd 4d": {"electrons_per_atom": 9.1, "centre_eV": -3.91, "lower_mark_eV": -4.2, "upper_mark_eV": -2.7}, "Zn 3d": {"electrons_per_atom": 9.9, "centre_eV": -7.16, "lower_mark_eV": -7.2, "upper_mark_eV": -7.1}}, "states_at_the_fermi_level_per_eV_per_atom": 1.0, "mean_states_per_eV_per_atom_in_ranges_from_the_fermi_level": {"−1.5 to 0 eV": 1.29, "−0.3 to 0 eV": 0.93, "0 to 0.3 eV": 1.12, "0 to 1.5 eV": 1.14}, "shares_at_the_fermi_level_percent": {"Ti 3d": 86, "Pd 4d": 3, "the rest": 11}, "states_at_the_fermi_level_per_eV_per_atom_of_its_element": {"Ti 3d": 1.15, "Pd 4d": 0.2, "Zn 3d": 0.03}}, "structure": {"cell": {"a": 5.05}, "sites": [["Ti", "6f", 0.2526, 0, 0.5], ["Pd", "1a", 0, 0, 0], ["Zn", "1b", 0.5, 0.5, 0.5]], "relaxed_in": "r²SCAN", "starting_structure": "a calculated one from the Open Quantum Materials Database"}, "ground_state": {"method": "r²SCAN", "program": "our DFT code", "energy_above_hull_meV_per_atom": 10, "magnetic_order": "antiferromagnetic"}, "notes_on_the_results": {"notes": ["Within 1.5 eV of the Fermi level the density of states, per eV and atom and averaged over about 0.1 eV, is highest (2.01) at −0.80 eV. It stays above half of that from −1.48 to −0.28 eV. Within 1.5 eV of the Fermi level it is lowest (0.55) at the upper end of that range.", "The remaining notes are on the crystal's structure and ground state.", "DFT often gives a metal weak moments that the real one lacks, so this one's may not be real.", "In its magnetic order, a distortion strains the crystal by up to 0.3% and shifts atoms by up to 0.02 Å, which is averaged out in the structure that is given."]}, "run_times": {"this_property": ["Our DFT code, r²SCAN single point with density of states (16 atoms, 6×6×6 k-mesh, 11×11×11 k-mesh for the density of states, spin-polarised): 66 s on 16 vCPUs (AMD EPYC)."]}}